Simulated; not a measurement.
{"material": "amorphous SiO₂/largely crystalline HfO₂ with an oxide layer of 75% Ti and 25% Tb", "family": "dipole layers between amorphous silica and largely crystalline hafnia", "design": {"dopant": "Tb", "codopant": "Ti", "share": 75}, "added_cations_1e14_per_cm2": {"Tb": 1.81, "Ti": 5.44}, "method": "Learned potentials made this structure. NEP89 quenched the two films, and PET-MAD relaxed them, and then, with every mass set to 25 u, melted the middle of the stack at 5000 K, held it at 3200 K for 4.5 ps, cooled it to 1400 K in 9 ps and then to 100 K, and relaxed it. r²SCAN in our DFT code at 500 eV (PAW, Γ point, dipole correction) then relaxed it for up to 12 steps, towards 0.12 eV/Å. Atoms tagged 0 stayed where the potentials put them, and those tagged 2 moved as one body. The undoped stacks' and crystalline oxides' values were calculated beforehand in our DFT code, with the same PAW files. A threshold shift is the vacuum step of a blank, which is the same stack with a layer of HfO₂, less this stack's. The learned potential is poor for open 4f shells, so it melted Y in place of Tb, and only the DFT relaxation tells the two apart. There Tb is trivalent, with its 4f electrons held in the core, so their levels are left out of the gap.", "check_against_measurements": "This method missed its check: for six elements, differences between mean shifts were 0.32 V off, where 0.25 was allowed and predicting no change gives 0.44. That supports a large change's direction, and not its size. The other quantities are unchecked. No measured shift was compared for Tb. Measured with Ti alone, in other stacks: about +0.25 V for 1 nm of its oxide (Maeng et al., Applied Physics Letters 96, 082905, 2010).", "limits": "There is no silicon channel, gate metal or fixed charge, and the layer was put at the interface by hand. The potentials have no explicit long-range electrostatics. PET-MAD's energies favour large dipoles more than r²SCAN's do, so it probably exaggerates differences between layers. The slab's free faces can set its gap. The melt's height is fixed by an assumed volume for each oxide, which the added thickness mostly repeats.", "note": "This is one small glass. Its step scatters from glass to glass by 0.6 to 1.2 V, depending on the layer, so only the mean of many is a prediction. A state's shares are as our DFT code divides it among the atoms, and another division would give other shares.", "caution": "Some of these results are doubtful; see the notes after them.", "zero_of_the_shifts": "The blank only adds HfO₂ to HfO₂, which should shift nothing, yet its vacuum step lies 0.26 ± 0.05 V from that of the stack with no layer, for an unknown cause. So the zero of these shifts is unsure by about that much, and those from the blank were mostly more negative than the measured ones. This layer's mean shift is negative from the blank and positive from the stack with no layer, so the calculation doesn't show which way it moves a threshold.", "threshold_shift_of_all_cells_V": {"mean": -0.127, "standard_error": 0.06, "cells": 128, "mean_from_the_stack_with_no_layer": 0.138}, "r2SCAN": {"vacuum_step_hafnia_less_silica_eV": -1.579, "slab_gap_eV": 3.605, "highest_filled_state_shares": {"O": 0.95, "Si": 0.0, "Hf": 0.03, "Ti": 0.0, "Tb": 0.01}, "lowest_empty_state_shares": {"O": 0.19, "Si": 0.0, "Hf": 0.03, "Ti": 0.77, "Tb": 0.01}, "threshold_shift_V": 0.059, "largest_force_left_eV_per_angstrom": 0.098, "dopants": {"Tb": {"effective_coordination_number": 6.05, "oxygen_bond_angstrom": 2.286, "share_of_its_oxygens_on_Si": 0.23, "share_of_its_oxygens_on_Hf": 0.62}, "Ti": {"effective_coordination_number": 4.12, "oxygen_bond_angstrom": 1.845, "share_of_its_oxygens_on_Si": 0.22, "share_of_its_oxygens_on_Hf": 0.65}}, "Si_O_Si_bridges": 43, "oxygens_on_one_Si": 10, "O_O_bonds": 0}, "structure_from_the_learned_potentials": {"cell_angstrom": [10.5, 10.5, 29.0], "elements": "O Si O Si O O O Si O O Si Si O O Si Si O Si O Si O O O O O O Si O O Si Si O Si O O O O O O O O O Si O Si Si Si Si O O O O O O O O Si Si O O O O Si Si O O Si O O O O Si O O Hf O Hf O O O O O O O Hf Hf O Hf O O O O O O O O O O O Hf O Hf O O O Hf Hf O Hf O Hf O O O O Hf O O O O O Hf Hf Hf O Hf O Hf O O O O O Hf Hf O Hf Hf Hf O Hf O Hf O O O O Ti O Tb O O O Ti O Tb Ti Ti Ti O O O O O Ti O O", "tags": "10011010111001110001011000111001110010000001100101111000100010110011111012112111111111122212211122222221211122212221212122211111222121122221112211111111111111111111111", "positions_angstrom": [[6.08, 1.148, 12.126], [8.084, 5.656, 6.507], [2.458, 1.23, 7.703], [10.317, 0.874, 12.102], [4.259, 6.262, 9.821], [4.621, 7.228, 5.412], [2.426, 3.116, 9.769], [8.967, 0.831, 7.091], [4.176, 7.461, 12.069], [6.195, 8.743, 10.787], [2.872, 3.536, 11.278], [7.81, 8.662, 6.708], [7.625, 8.585, 8.341], [8.459, 6.661, 10.558], [3.296, 6.535, 11.09], [6.999, 9.413, 9.552], [8.011, 5.58, 8.135], [2.859, 3.557, 5.674], [8.404, 7.239, 6.18], [8.318, 6.484, 12.155], [5.014, 1.647, 7.15], [9.427, 7.334, 12.96], [9.343, 2.206, 11.882], [6.356, 9.006, 6.076], [0.539, 3.223, 7.871], [4.599, 8.04, 7.875], [5.844, 2.438, 11.185], [9.262, 4.28, 10.15], [6.776, 6.826, 12.498], [5.016, 5.669, 5.826], [3.93, 6.607, 8.302], [8.556, 9.827, 10.143], [1.248, 7.388, 9.132], [2.928, 5.107, 11.673], [9.648, 1.973, 6.142], [4.716, 5.544, 7.404], [0.468, 0.489, 10.657], [10.43, 6.488, 8.859], [6.643, 5.344, 5.742], [5.637, 10.237, 8.665], [2.336, 6.854, 8.059], [2.965, 3.714, 7.285], [6.07, 1.26, 8.297], [7.046, 3.483, 11.471], [5.707, 7.994, 12.148], [10.417, 3.417, 6.353], [4.815, 8.59, 6.346], [9.52, 8.823, 13.635], [9.85, 0.458, 8.386], [0.151, 8.842, 14.828], [9.795, 9.874, 12.457], [1.756, 3.032, 12.291], [1.9, 7.224, 10.623], [3.967, 4.629, 5.079], [7.546, 1.38, 7.649], [0.984, 8.976, 8.951], [3.882, 8.003, 16.441], [3.644, 0.997, 6.561], [3.87, 9.921, 6.131], [9.304, 4.615, 6.122], [4.382, 3.013, 11.545], [1.226, 3.705, 5.37], [9.066, 5.725, 9.373], [8.65, 3.632, 11.529], [8.76, 9.914, 6.303], [3.258, 1.998, 5.314], [10.205, 10.021, 9.59], [3.552, 0.346, 13.409], [5.945, 2.182, 9.596], [6.278, 9.605, 17.388], [8.109, 9.255, 14.165], [2.073, 2.758, 8.238], [5.33, 7.382, 15.934], [3.208, 9.137, 22.099], [4.992, 0.704, 17.041], [6.802, 7.059, 18.119], [1.456, 8.022, 22.385], [3.68, 4.683, 17.09], [1.128, 3.678, 17.403], [2.004, 5.739, 18.877], [6.413, 1.914, 17.837], [8.353, 2.523, 20.162], [1.498, 7.845, 20.333], [1.277, 10.47, 19.864], [1.728, 5.642, 16.72], [2.968, 0.878, 19.942], [0.958, 10.278, 16.911], [10.207, 0.109, 23.488], [8.455, 4.207, 23.914], [4.954, 4.206, 23.921], [8.366, 7.52, 20.173], [8.458, 1.401, 23.863], [1.459, 9.461, 23.911], [4.804, 0.231, 19.229], [6.072, 0.271, 15.223], [4.339, 2.09, 15.679], [10.206, 9.137, 22.098], [8.455, 9.459, 23.913], [4.956, 6.65, 23.864], [3.208, 5.357, 23.49], [10.203, 1.36, 21.903], [3.208, 0.106, 23.49], [1.453, 6.651, 23.856], [7.884, 10.468, 19.79], [1.452, 1.402, 23.86], [3.319, 7.084, 19.734], [8.78, 3.664, 18.457], [8.533, 8.809, 16.693], [6.707, 0.107, 23.49], [3.209, 3.887, 22.099], [8.455, 2.771, 22.388], [6.983, 4.604, 18.624], [6.702, 3.888, 22.1], [3.208, 1.36, 21.908], [4.957, 9.458, 23.917], [10.356, 6.993, 19.558], [6.701, 6.611, 21.908], [8.722, 4.934, 12.632], [6.704, 9.138, 22.098], [2.988, 1.679, 18.026], [10.206, 6.609, 21.903], [8.455, 8.022, 22.387], [6.705, 5.356, 23.492], [9.896, 0.604, 19.842], [5.162, 7.835, 20.321], [6.773, 8.846, 15.504], [4.811, 2.621, 20.299], [6.656, 5.588, 16.572], [1.459, 4.209, 23.913], [3.208, 6.61, 21.906], [4.96, 1.401, 23.866], [3.764, 9.602, 16.07], [8.458, 6.648, 23.857], [6.396, 1.462, 19.734], [6.422, 6.169, 19.876], [10.207, 3.885, 22.098], [4.956, 8.02, 22.389], [1.458, 2.771, 22.386], [10.207, 5.357, 23.487], [9.724, 5.14, 19.218], [7.729, 8.849, 18.585], [2.678, 7.16, 15.766], [4.955, 2.77, 22.39], [6.705, 1.362, 21.906], [0.453, 7.234, 17.568], [0.115, 5.802, 15.491], [9.969, 1.783, 18.229], [4.057, 3.833, 15.531], [5.656, 8.975, 13.437], [1.948, 10.273, 14.798], [3.689, 7.911, 18.029], [2.378, 4.279, 14.809], [4.578, 5.435, 19.763], [1.191, 2.963, 14.047], [5.655, 4.576, 15.204], [3.178, 3.876, 19.13], [9.174, 5.079, 14.938], [1.224, 1.896, 17.313], [10.395, 8.845, 16.855], [8.398, 4.302, 16.48], [0.732, 1.111, 13.404], [1.601, 1.833, 15.556], [7.817, 6.474, 15.258], [10.051, 3.514, 14.32], [5.255, 0.318, 13.548], [9.815, 9.132, 18.805], [1.774, 2.582, 20.261]]}, "structure_after_r2SCAN": {"cell_angstrom": [10.5, 10.5, 29.0], "elements": "O Si O Si O O O Si O O Si Si O O Si Si O Si O Si O O O O O O Si O O Si Si O Si O O O O O O O O O Si O Si Si Si Si O O O O O O O O Si Si O O O O Si Si O O Si O O O O Si O O Hf O Hf O O O O O O O Hf Hf O Hf O O O O O O O O O O O Hf O Hf O O O Hf Hf O Hf O Hf O O O O Hf O O O O O Hf Hf Hf O Hf O Hf O O O O O Hf Hf O Hf Hf Hf O Hf O Hf O O O O Ti O Tb O O O Ti O Tb Ti Ti Ti O O O O O Ti O O", "tags": "10011010111001110001011000111001110010000001100101111000100010110011111012112111111111122212211122222221211122212221212122211111222121122221112211111111111111111111111", "positions_angstrom": [[6.006, 1.102, 12.097], [8.084, 5.656, 6.507], [2.458, 1.23, 7.703], [10.273, 0.848, 12.132], [4.24, 6.231, 9.814], [4.621, 7.228, 5.412], [2.4, 3.088, 9.78], [8.967, 0.831, 7.091], [4.17, 7.395, 12.066], [6.181, 8.704, 10.778], [2.849, 3.507, 11.292], [7.81, 8.662, 6.708], [7.625, 8.585, 8.341], [8.478, 6.66, 10.565], [3.271, 6.501, 11.08], [6.984, 9.402, 9.553], [8.011, 5.58, 8.135], [2.859, 3.557, 5.674], [8.404, 7.239, 6.18], [8.311, 6.462, 12.159], [5.014, 1.647, 7.15], [9.362, 7.346, 12.998], [9.341, 2.201, 11.878], [6.356, 9.006, 6.076], [0.539, 3.223, 7.871], [4.599, 8.04, 7.875], [5.821, 2.42, 11.182], [9.238, 4.264, 10.133], [6.76, 6.776, 12.486], [5.016, 5.669, 5.826], [3.93, 6.607, 8.302], [8.539, 9.824, 10.144], [1.247, 7.391, 9.128], [2.857, 5.085, 11.652], [9.648, 1.973, 6.142], [4.716, 5.544, 7.404], [0.44, 0.426, 10.704], [10.43, 6.488, 8.859], [6.643, 5.344, 5.742], [5.637, 10.237, 8.665], [2.336, 6.854, 8.059], [2.965, 3.714, 7.285], [6.07, 1.26, 8.297], [7.036, 3.442, 11.495], [5.693, 7.944, 12.138], [10.417, 3.417, 6.353], [4.815, 8.59, 6.346], [9.421, 8.825, 13.693], [9.85, 0.458, 8.386], [0.044, 8.824, 14.893], [9.678, 9.888, 12.522], [1.783, 2.978, 12.348], [1.896, 7.228, 10.618], [3.967, 4.629, 5.079], [7.546, 1.38, 7.649], [0.984, 8.976, 8.951], [3.782, 7.964, 16.538], [3.644, 0.997, 6.561], [3.87, 9.921, 6.131], [9.304, 4.615, 6.122], [4.377, 3.034, 11.534], [1.226, 3.705, 5.37], [9.067, 5.723, 9.374], [8.636, 3.621, 11.521], [8.76, 9.914, 6.303], [3.258, 1.998, 5.314], [10.189, 10.008, 9.589], [3.503, 0.32, 13.497], [5.936, 2.182, 9.593], [6.202, 9.587, 17.438], [8.017, 9.242, 14.254], [2.073, 2.758, 8.238], [5.23, 7.359, 16.006], [3.068, 9.054, 22.196], [4.9, 0.675, 17.113], [6.67, 7.017, 18.201], [1.316, 7.94, 22.482], [3.55, 4.656, 17.174], [0.996, 3.633, 17.484], [1.876, 5.694, 18.955], [6.33, 1.861, 17.931], [8.227, 2.471, 20.261], [1.369, 7.77, 20.431], [1.168, 10.416, 19.954], [1.614, 5.605, 16.809], [2.859, 0.832, 20.023], [0.834, 10.231, 16.997], [10.067, 0.027, 23.585], [8.316, 4.125, 24.011], [4.814, 4.124, 24.018], [8.223, 7.465, 20.263], [8.318, 1.319, 23.96], [1.319, 9.379, 24.008], [4.697, 0.179, 19.296], [5.936, 0.24, 15.256], [4.216, 2.088, 15.82], [10.066, 9.055, 22.195], [8.315, 9.377, 24.01], [4.816, 6.567, 23.961], [3.068, 5.274, 23.587], [10.064, 1.277, 22.0], [3.068, 0.024, 23.587], [1.313, 6.568, 23.954], [7.769, 10.413, 19.861], [1.312, 1.32, 23.957], [3.198, 7.018, 19.827], [8.668, 3.6, 18.548], [8.423, 8.728, 16.767], [6.567, 0.025, 23.587], [3.069, 3.805, 22.196], [8.315, 2.689, 22.485], [6.876, 4.553, 18.711], [6.562, 3.806, 22.197], [3.068, 1.278, 22.005], [4.817, 9.376, 24.014], [10.232, 6.946, 19.64], [6.561, 6.528, 22.005], [8.716, 4.918, 12.613], [6.564, 9.056, 22.195], [2.855, 1.638, 18.117], [10.066, 6.527, 22.0], [8.315, 7.94, 22.484], [6.565, 5.274, 23.589], [9.788, 0.542, 19.932], [5.038, 7.772, 20.417], [6.66, 8.823, 15.565], [4.662, 2.526, 20.393], [6.59, 5.55, 16.658], [1.319, 4.126, 24.01], [3.068, 6.528, 22.003], [4.82, 1.318, 23.963], [3.669, 9.567, 16.187], [8.318, 6.566, 23.954], [6.286, 1.4, 19.827], [6.306, 6.119, 19.962], [10.068, 3.803, 22.195], [4.816, 7.938, 22.486], [1.318, 2.689, 22.483], [10.067, 5.274, 23.584], [9.59, 5.088, 19.299], [7.614, 8.794, 18.656], [2.56, 7.14, 15.87], [4.816, 2.688, 22.487], [6.565, 1.28, 22.003], [0.32, 7.173, 17.654], [0.018, 5.774, 15.552], [9.853, 1.723, 18.324], [3.951, 3.821, 15.615], [5.611, 8.925, 13.43], [1.864, 10.236, 14.882], [3.6, 7.842, 18.125], [2.271, 4.25, 14.877], [4.463, 5.378, 19.859], [1.134, 2.925, 14.089], [5.572, 4.544, 15.323], [3.049, 3.816, 19.222], [9.09, 5.01, 15.029], [1.1, 1.846, 17.391], [10.28, 8.785, 16.925], [8.325, 4.246, 16.571], [0.687, 1.076, 13.438], [1.488, 1.798, 15.628], [7.736, 6.4, 15.315], [9.99, 3.489, 14.351], [5.206, 0.261, 13.54], [9.698, 9.064, 18.89], [1.624, 2.513, 20.361]]}, "notes_on_the_results": {"known_limit": "Where our DFT code holds a lanthanide's 4f shell in the core, it uses pslibrary's PAW files with an added f projector. That projector was set by agreement with VASP, so a repeat in VASP isn't wholly independent. "}, "run_times": ["melt and quench of 2 cells with the learned potential PET-MAD, 64 runs (167 atoms): 2,082 to 5,155 s each on 4 vCPUs (AMD EPYC, Intel Xeon).", "r²SCAN relaxation in our DFT code, 128 runs (167 atoms): 120 to 1,335 s each on 16 vCPUs (AMD EPYC, Intel Xeon).", "HSE06 single point in our DFT code, 4 runs (167 atoms): 457 to 1,070 s each on 16 vCPUs (AMD EPYC, Intel Xeon)."]}